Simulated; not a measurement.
{"formula": "Bi(TeO3)F", "space_group": "P2_1/m", "property": "elastic stiffness", "method": {"name": "r²SCAN, from the stresses under small strains with the atoms relaxed, at 0 K", "program": "dft", "known_error": "In our tests of r²SCAN on semiconductors and insulators without moments, the bulk modulus was typically 6% from the measured one (167 crystals), and the shear modulus 4%, mostly too high (57)."}, "notes": ["The values leave out spin–orbit coupling.", "The remaining notes are on the crystal's structure and ground state.", "With spin–orbit coupling a gap in r²SCAN is usually too narrow, so it needn't be nearer the real one than the gap without."], "caution": "Some of these results are doubtful; see the notes after them.", "structure": {"cell": {"a": 4.567, "b": 7.241, "c": 6.779, "beta": 87.87}, "sites": [["Bi", "2e", 0.1035, 0.25, 0.1387], ["Te", "2e", 0.7941, 0.25, 0.6446], ["O", "2e", 0.114, 0.25, 0.4638], ["O", "4f", 0.0766, 0.5668, 0.1848], ["F", "2e", 0.6337, 0.25, 0.1998]], "relaxed_in": "r²SCAN", "starting_structure": "a calculated one, made by putting other elements into a structure from the Materials Project or the Crystallography Open Database and relaxing it with the learned potential PET-OMat"}, "values": {"bulk_modulus_GPa": null, "shear_modulus_GPa": null, "young_modulus_GPa": null, "poisson_ratio": null, "elastically_stable": null, "elastic_constants_GPa": null, "density_g_per_cm3": 5.98}, "ground_state": {"method": "r²SCAN", "program": "dft", "energy_above_hull_meV_per_atom": 35, "magnetic_order": "none"}, "notes_on_the_results": {"notes": ["A strain of about 1% moves atoms by up to 0.19 Å, too far for the stresses to be taken as linear in it, so there are no reliable elastic constants. The crystal is very soft along that motion, or unstable. Atoms of the site O2, counting that element's sites in the structure's order, move furthest, one of them roughly along [20−1], under the strain ε₂ = −1%, ε₄ = −1.5%, ε₆ = −0.1% (x along a and y in the plane of a and b).", "A linear fit to the stresses all the same gives, in GPa, C₁₁ = 63.0, C₁₂ = 5.0, C₁₃ = 13.4, C₂₂ = 116, C₂₃ = 5.2, C₃₃ = 49.9, C₄₄ = 12.0, C₅₅ = 8.6, C₆₆ = −14.8, C₁₅ = 8.6, C₂₅ = 1.6, C₃₅ = 4.1, C₄₆ = −13.4 (atoms relaxed under strains of about 1%, x along a and y in the plane of a and b). By those the crystal would be mechanically unstable, but such a fit can't show that it is. These numbers may be far off, and don't count as results.", "The remaining notes are on the crystal's structure and ground state.", "The crystal lies 35 meV per atom above another structure of this formula, one built by analogy with a form of BiSeO₃F, in space group Pca2_1.", "Without spin–orbit coupling, a wide gap in r²SCAN of an oxide of Bi is typically within about 10% of the measured edge of absorption."]}, "run_times": {"this_property": ["r²SCAN relaxation in a fixed cell for the elastic constants, 8 runs (12 atoms, 90 k-points): from 15 s (7 steps) to 28 s (9 steps) on 16 vCPUs (AMD EPYC), summing to 2.5 min."]}}